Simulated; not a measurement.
{"formula": "Dy2Zn(SO4)2(TeO3)2", "space_group": "P-1", "property": "refractive index and optical absorption", "method": {"name": "r²SCAN by independent particles, moved to HSE06's gap, without excitons, local fields, phonons or spin–orbit coupling", "program": "our DFT code"}, "notes": ["If p, d or f levels of Te form a band edge, spin–orbit coupling mixes them, which can brighten a weak or forbidden transition, though not one that parity forbids, and can shrink the spread between polarisations. The 4f electrons of Dy are held in the core, so every transition from or to them is missing, and the real crystal can absorb light below these onsets.", "Coordinates of k are in the reciprocal axes of the conventional cell.", "The remaining notes are on the crystal's structure and ground state.", "Dy is calculated as trivalent, with its 4f electrons held in the core, so their moment and levels are left out. Its PAW file is pslibrary's, regenerated with an added f projector that was set by agreement with VASP.", "The gap in r²SCAN is usually too narrow, but the 4f levels that are left out, above all Pr's and Tb's, can really lie inside a wide gap, and make the real one narrower still.", "The ground state's values with spin–orbit coupling are our DFT code's without it, plus the changes that VASP finds in r²SCAN, since our DFT code can't add it with our PAW files that hold 4f electrons in the core."], "structure": {"cell": {"a": 5.246, "b": 7.798, "c": 8.077, "alpha": 64.27, "beta": 73.23, "gamma": 85.52}, "sites": [["Dy", "2i", 0.0782, 0.2515, 0.5175], ["Zn", "1a", 0, 0, 0], ["Te", "2i", 0.4843, 0.7264, 0.1616], ["S", "2i", 0.2394, 0.7534, 0.7491], ["O", "2i", 0.1079, 0.5911, 0.7524], ["O", "2i", 0.1323, 0.7705, 0.9302], ["O", "2i", 0.1784, 0.924, 0.587], ["O", "2i", 0.2491, 0.5601, 0.395], ["O", "2i", 0.2489, 0.9231, 0.1676], ["O", "2i", 0.2789, 0.1937, 0.7473], ["O", "2i", 0.4708, 0.2675, 0.2861]], "relaxed_in": "r²SCAN", "starting_structure": "a calculated one from the Materials Project"}, "values": {"refractive_index_at_long_wavelengths": 1.81, "electronic_permittivity": 3.28, "refractive_index_at_589_nm": 1.84, "refractive_index_at_589_nm_by_polarisation": {"at 30° from c": 1.78, "at 53° from b": 1.85, "at 20° from a": 1.87}, "birefringence_at_long_wavelengths": 0.082, "birefringence_at_589_nm": 0.09, "abbe_number": 46, "onset_of_direct_absorption_at_1_per_μm_eV": 5.96, "onset_above_band_gap_eV": 0.13, "onset_of_direct_absorption_at_10_per_μm_eV": 5.98, "direct_absorption_at_589_nm_per_μm": 0, "efficiency_of_an_ideal_solar_cell_0.5_μm_thick_by_direct_absorption_percent": 0.0}, "ground_state": {"method": "r²SCAN", "program": "our DFT code", "energy_above_hull_meV_per_atom": 0, "magnetic_order_without_4f_moments": "none"}, "notes_on_the_results": {"notes": ["Every transition is moved up by 1.14 eV, which makes the least direct gap 5.96 eV, as in HSE06. The band gap in HSE06 is 5.83 eV, and without phonons nothing is absorbed between the two.", "The transition across r²SCAN's least direct gap, at a point near k = (0.2, 0.21, 0.42), is weak: its Kane energy 2|p|²/m is 0.22 eV, as a mean over polarisations. The first transition at that point whose mean Kane energy is 1 eV or more lies 1.08 eV higher. But absorption is strong just above that gap, so the transition across the least direct gap doesn't describe the edge.", "Some polarisation reaches 1 per μm at 5.96 eV, and at 6.30 eV all of them do, a spread of 0.34 eV. The first polarisation lies at 43° from a and the last at 39° from c, 88° apart.", "Up to 13 eV, the mean ε₂, smoothed, has peaks of 3.1 at 6.9 eV, 3.1 at 7.4 eV, 3.3 at 9.1 eV and 3.6 at 11.1 eV.", "The onsets share the error of HSE06's gap. In our tests on crystals other than halides to which it gave 4 to 6 eV, HSE06 missed 14 measured band gaps by 0.4 eV on average, nearly always too narrow, and 28 edges of absorption by as much, either way."], "on_the_method": {"known_error": "We have no test with 4f electrons held in the core, and in our tests on 54 other crystals with direct gaps over 1.2 eV, it missed the refractive index measured below the gap by 3% on average."}}, "run_times": {"this_property": ["Our DFT code, HSE06 single point with band energies (21 atoms, 24 k-points, bands at 5 k-points): 2.6 min on 16 vCPUs (AMD EPYC).", "Our DFT code, r²SCAN single point with independent-particle optics, 2 runs (21 atoms, 72 k-points): 18 s (1 k-point for the optics, 50 empty bands) and 3.6 min (72 empty bands) on 16 vCPUs (AMD EPYC).", "Together these used 1.7 vCPU-hours."]}}